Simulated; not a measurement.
{"formula": "CsAm2Cl8", "space_group": "C2/m", "property": "magnetic ground state among collinear orders", "method": {"name": "r²SCAN+rVV10", "program": "dft", "known_error": "On compounds of Ce, Yb and the actinides in our tests, it told rightly whether a magnet has a net moment or is an antiferromagnet in 29 of 41, and gave moments to 30 of 43 that have no magnetic order."}, "notes": ["The moments are spins alone, and a site's is that within a sphere whose radius is about 0.4 of its atom's shortest bond.", "A label such as Cl1 counts that element's sites, in the structure's order.", "The values with spin–orbit coupling rest on a further run, with no atom moved and the spins started along c. All the others leave it out.", "The polarisation is averaged over about 0.1 eV.", "Nearly all the compounds of Am from which the hull is built are copies of like elements' compounds, so a missing competing phase is likelier than usual.", "A partly filled 5f shell has several states in r²SCAN, and a calculation can end in one that is up to 0.1 eV per atom above the lowest, with another gap and another ranking of the magnetic orders. In our tests against measurement, r²SCAN bound trivalent americium too weakly, by about 0.8 eV for each Am atom, and tetravalent by 0.4. So it can make americium divalent where it really isn't.", "The moments on americium are the spins alone, without the orbital moment, which opposes the spin and is usually as large or larger. The real moments on americium, and their order, may be quite different, or they may vanish.", "r²SCAN+rVV10 can give a metal moments that are too large, or that the real one lacks, and can choose the wrong order."], "caution": "Some of these results are doubtful; see the notes after them.", "structure": {"cell": {"a": 8.479, "b": 12.936, "c": 5.379, "beta": 99.24}, "sites": [["Cs", "2a", 0, 0, 0], ["Am", "4h", 0, 0.323, 0.5], ["Cl", "4g", 0, 0.2666, 0], ["Cl", "4i", 0.4063, 0, 0.2226], ["Cl", "8j", 0.1912, 0.1391, 0.5689]], "relaxed_in": "r²SCAN+rVV10", "starting_structure": "a guess, made by putting other elements into another crystal's structure, with its cell estimated from like compounds, by learned potentials and a fit to DFT's volumes"}, "values": {"magnetic_order": "ferromagnetic", "kind_of_order_is_decided_in_this_method": true, "net_moment_μB_per_formula_unit": 11.0, "magnetisation_T": 0.44, "site_moments_μB": {"Am": 5.59, "Cl1": -0.06, "Cl2": -0.14, "Cl3": -0.08}, "spin_polarisation_at_fermi_level_percent": 100, "whole_band_gap_of_the_insulating_spin_eV": 3.58, "with_spin_orbit": {"sizes_of_spin_moments_μB": {"Am": 5.33}, "net_spin_moment_μB_per_formula_unit": 10.67}, "without_it_on_the_same_k_points": {"sizes_of_spin_moments_μB": {"Am": 5.59}, "net_spin_moment_μB_per_formula_unit": 11.0}, "list_of_orders": [{"order": "parallel spins", "energy_meV_per_magnetic_atom": 0}, {"order": "spins opposed in none of the Am–Am pairs at 4.58 Å, half at 4.64 Å and none at 5.38 Å", "energy_meV_per_magnetic_atom": 8.7}, {"order": "spins opposed in none of the Am–Am pairs at 4.58 Å, all at 4.64 Å and none at 5.38 Å", "energy_meV_per_magnetic_atom": 17.5}, {"order": "spins opposed in all of the Am–Am pairs at 4.58 Å, none at 4.64 Å and none at 5.38 Å", "energy_meV_per_magnetic_atom": 26}, {"order": "spins opposed in none of the Am–Am pairs at 4.58 Å, none at 4.64 Å and all at 5.38 Å", "energy_meV_per_magnetic_atom": 29}]}, "ground_state": {"method": "r²SCAN+rVV10", "program": "dft", "energy_above_hull_meV_per_atom": 16}, "notes_on_the_results": {"notes": ["By their coarse meshes of k-points, the list's energies can be several meV off.", "The pairs that Cl bridges at over 140° are Am–Cl–Am at 5.38 Å (150°).", "This is the lowest state found from 12 collinear starts. The list's distances and energies, per Am, are from rougher runs with fewer k-points, on the structure relaxed from parallel spins. With the full k-points, and relaxed only where that promised a gain, the best other state lies 8.7 meV per Am higher. The list leaves out further states, from +31 up.", "It is a half-metal, with its gap in the minority spin. r²SCAN puts the filled 5f levels of americium too high and the empty ones too low, which can close a gap, and then makes its magnetic order and spin polarisation unreliable. Such salts are usually insulators, so the real crystal may well have a gap.", "Spin–orbit coupling takes the ground state's density of states at the Fermi level from 0.63 to 0.83 per eV per atom. So large a change may come from a sharp peak, and is then unreliable."]}}